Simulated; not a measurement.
{"formula": "Sc4PS2", "space_group": "Cmcm", "property": "relaxed structure and formation energy", "method": {"name": "r²SCAN", "program": "dft", "known_error": "On compounds other than oxides and halides in our tests, it missed measured formation enthalpies by 0.06 eV per atom and volumes by 1.6% on average. Its competing phases and elements may have used any of our builds. Put on one zero, their energies agreed within 0.13 meV per atom in nine of ten, but about one magnetic run in fifty ended in another state."}, "notes": ["A learned potential took the relaxation's first steps, and DFT finished it. No distortion of lower symmetry was looked for, except any that an order of spins or orbitals brings, so the crystal may be unstable against one.", "The hull is built from a list of measured and predicted phases of these elements, in the same method. Most of those were relaxed by a learned potential and then loosely by DFT, which in a few left the potential's cell as it was.", "In our tests the cohesive energies of 22 transition metals missed by 0.4 eV per atom on average, and a compound carries its elements' errors in proportion.", "The states at the Fermi level are averaged over about 0.1 eV.", "A label such as Sc1 counts that element's sites, in the structure's order.", "The formation energy is relative to hcp Sc (ferromagnetic in r²SCAN, unlike the real metal; the moments lower that metal by about 40 meV per Sc atom), black P (measured enthalpies usually start from red P or else from white P, which lies higher) and orthorhombic S₈.", "Our list of phases has no other structure of this formula, so none was compared."], "values": {"formation_energy_eV_per_atom": -1.693, "energy_above_hull_meV_per_atom": 43, "cohesive_energy_eV_per_atom": 5.32, "band_gap_eV": 0.0, "states_at_fermi_level_per_eV_per_atom": 0.62, "unenhanced_sommerfeld_coefficient_mJ_per_K2_per_mol_of_atoms": 1.47, "density_g_per_cm3": 3.49, "volume_Å3_per_atom": 18.69, "magnetic_order": "none", "dimensions_of_bonding": 3, "is_polar": false, "nearest_neighbours_Å": {"Sc–S": 2.48, "Sc–P": 2.61}, "neighbours": {"Sc1": "4 S at 2.56 Å, 2 P at 3.27 Å and 12 Sc at 3.56 to 3.64 Å [ScS₄P₂ octahedron, uneven bonds]", "Sc2": "2 S at 2.48 Å, 2 P at 2.61 Å and 12 Sc (8 at 3.58, 2 at 3.61 and 2 at 3.64 Å)", "Sc3": "3 S (1 at 2.49 and 2 at 2.57 Å), 2 P at 2.76 Å and 11 Sc (1 at 3.05 and 10 at 3.55 to 3.64 Å)", "P": "8 Sc (2 at 2.61, 4 at 2.76 and 2 at 3.27 Å)", "S": "6 Sc at 2.48 to 2.57 Å"}, "lowest_mixture_of_other_formulas": [{"formula": "Sc3PS2", "space_group": "Immm", "share_of_atoms": 0.857, "formation_energy_eV_per_atom": -2.025, "structure_is_from": "Alexandria"}, {"formula": "Sc", "share_of_atoms": 0.143}], "energy_above_that_mixture_meV_per_atom": 43}, "structure": {"cell": {"a": 3.643, "b": 11.894, "c": 12.075}, "sites": [["Sc", "4a", 0, 0, 0], ["Sc", "4c", 0, 0.4497, 0.25], ["Sc", "8f", 0, 0.2751, 0.6238], ["P", "4c", 0, 0.1064, 0.25], ["S", "8f", 0, 0.3635, 0.0628]], "relaxed_in": "r²SCAN", "before_relaxation": {"source": "a calculated one from the Alexandria database", "space_group": "Cmcm", "cell": {"a": 3.642, "b": 11.927, "c": 12.09}, "sites": [["Sc", "4a", 0, 0, 0], ["Sc", "4c", 0, 0.4506, 0.25], ["Sc", "8f", 0, 0.2766, 0.6238], ["P", "4c", 0, 0.1065, 0.25], ["S", "8f", 0, 0.3631, 0.0635]]}}, "notes_on_the_results": {"notes": ["Through its 2 P and 4 S, Sc1 shares edges with 12 Sc, and corners with 10 Sc (Sc–S/P–Sc 134 to 179°). Through its 2 P and 2 S, Sc2 shares edges with 6 Sc, and corners with 12 Sc (Sc–S/P–Sc 89 to 179°). Through its 2 P and 3 S, Sc3 shares edges with 9 Sc, and corners with 11 Sc (Sc–S/P–Sc 90 to 179°).", "The relaxed crystal is itself among the listed phases, one from Alexandria.", "No lower state came from starting with parallel or opposed spins."]}, "run_times": {"relaxation_and_ground_state": ["The learned potential PET-MAD, first guess at the structure, which DFT may not use (14 atoms): 13 s on 4 vCPUs (AMD EPYC).", "r²SCAN single point, 2 runs (14 atoms): 15 s (180 k-points, light settings) and 27 s (48 k-points, spin-polarised) on 4 vCPUs (AMD EPYC).", "r²SCAN single point, 10 runs: from 9 s (14 atoms, 324 k-points) to 34 s (28 atoms, 90 k-points, spin-polarised, light settings) on 16 vCPUs (AMD EPYC), summing to 2.7 min.", "r²SCAN relaxation (14 atoms, 180 k-points, 6 steps): 16 s on 16 vCPUs (AMD EPYC).", "r²SCAN single point with band energies (14 atoms, 192 k-points, bands at 147 k-points): 17 s on 16 vCPUs (AMD EPYC).", "Together these used 56 vCPU-minutes."]}}